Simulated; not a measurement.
{"formula": "AgPd(IO3)3", "space_group": "P-1", "property": "relaxed structure and ground state", "method": {"name": "r²SCANh", "program": "dft", "in_general": "The crystal is relaxed with density functional theory in a plane-wave PAW code, using r²SCANh, a hybrid of r²SCAN with a tenth of exact exchange, with spin. DFT starts from a learned potential's guess (PET-MAD or PET-OMat) where that lies near the starting structure, and from the starting structure too where the guess goes far. A few collinear magnetic orders are tried wherever a moment survives, and the relaxation keeps the starting symmetry unless such an order lowers it. All this is at 0 K, for perfectly ordered crystals, without zero-point energy, spin–orbit coupling, a Hubbard U or long-range dispersion forces. Here r²SCAN relaxes each crystal first and searches its magnetic orders. r²SCANh then relaxes it again on a coarser k-mesh, and its energy is corrected to the usual mesh by the change that r²SCAN shows between the two. That leaves an error of about 2 meV per atom in an insulator, and up to 20 in a metal. Where both functionals give a crystal no moments and a gap of over 0.15 eV, and r²SCAN shows that the coarser mesh displaces its structure, that is corrected in the same way."}, "structure": {"cell": {"a": 7.39, "b": 8.05, "c": 8.515, "alpha": 63.13, "beta": 76.91, "gamma": 82.76}, "sites": [["Ag", "2i", 0.3142, 0.1664, 0.1618], ["Pd", "1a", 0, 0, 0], ["Pd", "1b", 0, 0, 0.5], ["I", "2i", 0.259, 0.6443, 0.7621], ["I", "2i", 0.2812, 0.2048, 0.5993], ["I", "2i", 0.3035, 0.7115, 0.2149], ["O", "2i", 0.0805, 0.2192, 0.7671], ["O", "2i", 0.1091, 0.8594, 0.7218], ["O", "2i", 0.1414, 0.2248, 0.437], ["O", "2i", 0.223, 0.5602, -0.0008], ["O", "2i", 0.2711, 0.9311, 0.0146], ["O", "2i", 0.3242, 0.4456, 0.5074], ["O", "2i", 0.3289, 0.8284, 0.3464], ["O", "2i", 0.4535, 0.3278, 0.8617], ["O", "2i", 0.4767, 0.7629, 0.6852]], "relaxed_in": "r²SCANh", "starting_structure": "a measured one from the Crystallography Open Database", "before_relaxation": {"space_group": "P-1", "cell": {"a": 7.315, "b": 7.991, "c": 8.575, "alpha": 63.75, "beta": 76.59, "gamma": 82.27}, "sites": [["Ag", "2i", 0.3167, 0.1786, 0.1575], ["Pd", "1a", 0, 0, 0], ["Pd", "1b", 0, 0, 0.5], ["I", "2i", 0.2465, 0.644, 0.768], ["I", "2i", 0.2798, 0.2091, 0.603], ["I", "2i", 0.3058, 0.7156, 0.2144], ["O", "2i", 0.0791, 0.2238, 0.7721], ["O", "2i", 0.0894, 0.8586, 0.731], ["O", "2i", 0.1405, 0.2263, 0.4422], ["O", "2i", 0.2136, 0.5601, 0.0035], ["O", "2i", 0.2738, 0.9311, 0.0134], ["O", "2i", 0.3214, 0.4513, 0.5092], ["O", "2i", 0.325, 0.8335, 0.3455], ["O", "2i", 0.4461, 0.3266, 0.8576], ["O", "2i", 0.4625, 0.7641, 0.6871]]}}, "values": {"volume_Å3_per_atom": 15.71, "density_g_per_cm3": 5.58, "formation_energy_eV_per_atom": -0.28, "band_gap_eV": 2.9, "least_direct_gap_eV": 2.95, "magnetic_order": "none"}, "measured": ["Measured at 173 K: a = 7.315 Å, b = 7.991 Å, c = 8.575 Å, α = 63.75°, β = 76.59° and γ = 82.27° (Sun et al., Inorganic Chemistry, 2010; COD 4316839). The relaxed volume is 0.7% larger. In the measured cell, the relaxed fractional coordinates put every atom within 0.15 Å of its measured place."], "notes_on_the_results": {"notes": ["Relaxed AgPd(IO₃)₃: space group P-1, 28 atoms in the primitive cell, 15.71 Å³ per atom, 5.58 g/cm³", "Neighbours: Ag has 7 O at 2.33 to 3.06 Å and 1 Pd at 3.12 Å [1 more O at 3.26 Å]. Pd1 has 4 O (2 at 1.99 and 2 at 2.03 Å) [PdO₄ square]. Pd2 has 4 O (2 at 2.00 and 2 at 2.01 Å) and 2 Ag at 3.12 Å [PdO₄ square]. I1 and I2 have 3 O at 1.77 to 1.87 Å [IO₃ trigonal pyramid]. I3 has 4 O (2 at 1.81, 1 at 1.86 and 1 at 2.47 Å) [IO₃ trigonal pyramid]. O1 and O2 have 1 I at 1.84 to 1.87 Å and 1 Pd at 1.99 to 2.01 Å (I–O–Pd 122 to 123°). O3 and O5 have 1 I at 1.85 to 1.86 Å, 1 Pd at 2.00 to 2.03 Å (I–O–Pd 113 to 116°) and 1 Ag at 2.61 to 2.78 Å. O4 has 1 I at 1.78 Å and 1 Ag at 2.89 Å (I–O–Ag 110°). O6 has 2 I at 1.77 and 2.47 Å (133° apart). O7, O8 and O9 have 1 I at 1.81 Å and 1 Ag at 2.33 to 2.49 Å (I–O–Ag 109 to 134°).", "The strongest bonds, judged by their lengths, form a three-dimensional network, which would be layers without the I–O bonds of 2.47 Å or more.", "Formation energy: −0.280 eV per atom, from fcc Ag (space group Fm-3m), fcc Pd (space group Fm-3m, ferromagnetic in the lowest state that our search found in r²SCANh, unlike the real metal), solid I₂ (space group Cmce) and O₂ molecules.", "Magnetism: no moments.", "r²SCAN had relaxed the crystal to 15.76 Å³ per atom.", "Band gap (r²SCANh): 2.90 eV, indirect, from the zone-boundary point k = (0, 0.5, 0) to the zone-boundary point k = (0.5, 0, 0.5). The least direct gap is 2.95 eV, at the zone-boundary point k = (0.5, 0, 0). On this structure r²SCAN's gap is 1.92 eV, and its least direct gap is 1.99 eV. Here k is in the reciprocal axes of the conventional cell."]}, "run_times": {"this_calculation": ["The learned potential PET-MAD, first guess at the structure, which DFT may not use (28 atoms): 18 s on 4 vCPUs (Intel Xeon).", "r²SCAN single point, 3 runs (28 atoms): from 12 s (3×3×3 k-mesh, spin-polarised) to 16 s (100 k-points) on 16 vCPUs (AMD EPYC), summing to 43 s.", "r²SCAN single point (28 atoms, 12 k-points): 10 s on 4 vCPUs (AMD EPYC).", "r²SCAN relaxation (28 atoms, 3×3×3 k-mesh, 12 steps): 23 s on 16 vCPUs (AMD EPYC).", "r²SCANh relaxation (28 atoms, 12 k-points, 9 steps): 2.5 min on 16 vCPUs (AMD EPYC).", "r²SCAN single point with band energies, 3 runs (28 atoms, 3×3×3 k-mesh): from 14 s (bands at 52 k-points) to 22 s (bands at 30 k-points) on 16 vCPUs, summing to 57 s.", "r²SCANh single point with band energies (28 atoms, 3×3×3 k-mesh, bands at 4 k-points): 32 s on 32 vCPUs (AMD EPYC).", "Together these used 91 vCPU-minutes."]}}